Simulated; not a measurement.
{"formula": "CrRuIr2", "space_group": "Pmm2", "property": "relaxed structure and formation energy", "method": {"name": "r²SCAN", "program": "dft", "known_error": "On magnetic metals in our tests, it missed measured formation enthalpies by 0.08 eV per atom and volumes by 2% on average. Its competing phases and elements may have used any of our builds. Put on one zero, their energies agreed within 0.13 meV per atom in nine of ten, but about one magnetic run in fifty ended in another state."}, "notes": ["A learned potential took the relaxation's first steps, and DFT finished it. No distortion of lower symmetry was looked for, except any that an order of spins or orbitals brings, so the crystal may be unstable against one.", "The values with spin–orbit coupling rest on a further run, with no atom moved and the spins started along c. All the others leave it out.", "The hull is built from a list of measured and predicted phases of these elements, in the same method. Most of those were relaxed by a learned potential and then loosely by DFT, which in a few left the potential's cell as it was.", "In our tests the cohesive energies of 22 transition metals missed by 0.4 eV per atom on average, and a compound carries its elements' errors in proportion.", "The states at the Fermi level are averaged over about 0.1 eV.", "A label such as Ir1 counts that element's sites, in the structure's order.", "The formation energy is relative to antiferromagnetic bcc Cr, hcp Ru and fcc Ir.", "Our list of phases has no other structure of this formula, so none was compared.", "r²SCAN puts the magnetic metals Cr, Fe and Co too low in energy beside many of their compounds, so one that has been made can seem unstable, most of all where that element is among its competing phases. In our tests, the formation energies of CoSb, Co₂P, Zr₂Co, HfCo₂, FeGe, FeSi and Cr₃Si lay about 0.1 to 0.2 eV per atom above measured ones, but those of Pt's alloys with Cr or Fe (CrPt₃, FePt, FePt₃ and Fe₃Pt) lay about as far below.", "r²SCAN can give a metal moments that are too large, or that the real one lacks, and can choose the wrong order."], "values": {"formation_energy_eV_per_atom": -0.185, "energy_above_hull_meV_per_atom": 2, "cohesive_energy_eV_per_atom": 6.19, "band_gap_eV": 0.0, "states_at_fermi_level_per_eV_per_atom": 0.55, "unenhanced_sommerfeld_coefficient_mJ_per_K2_per_mol_of_atoms": 1.29, "density_g_per_cm3": 16.4, "volume_Å3_per_atom": 13.61, "magnetic_order": "antiferromagnetic", "kind_of_order_is_decided_in_this_method": true, "net_moment_μB_per_formula_unit": 0.0, "formation_energy_with_spin_orbit_eV_per_atom": -0.189, "band_gap_with_spin_orbit_eV": 0.0, "states_at_fermi_level_with_spin_orbit_per_eV_per_atom": 0.55, "dimensions_of_bonding": 3, "is_polar": true, "nearest_neighbours_Å": {"Cr–Ru": 2.65, "Cr–Ir": 2.66, "Ru–Ir": 2.66}, "neighbours": {"Cr": "2 Ru at 2.65 Å, 8 Ir (4 at 2.66, 2 at 2.67 and 2 at 2.72 Å) and 2 Cr at 2.70 Å [anticuboctahedron]", "Ru": "2 Cr at 2.65 Å, 8 Ir (4 at 2.66, 2 at 2.68 and 2 at 2.71 Å) and 2 Ru at 2.70 Å [anticuboctahedron]", "Ir1": "4 Ru at 2.66 Å, 4 Cr (2 at 2.67 and 2 at 2.72 Å) and 4 Ir (2 at 2.68 and 2 at 2.70 Å) [anticuboctahedron]", "Ir2": "4 Cr at 2.66 Å, 4 Ir (2 at 2.68 and 2 at 2.70 Å) and 4 Ru (2 at 2.68 and 2 at 2.71 Å) [anticuboctahedron]"}, "lowest_mixture_of_other_formulas": [{"formula": "CrIr3", "space_group": "Pm-3m", "share_of_atoms": 0.5, "formation_energy_eV_per_atom": -0.249, "structure_is_from": "the Materials Project"}, {"formula": "CrIr", "space_group": "Pmma", "share_of_atoms": 0.25, "formation_energy_eV_per_atom": -0.249, "structure_is_by_analogy": true}, {"formula": "Ru", "share_of_atoms": 0.25}], "energy_above_that_mixture_meV_per_atom": 2}, "structure": {"cell": {"a": 2.705, "b": 4.314, "c": 4.664}, "sites": [["Cr", "1a", 0, 0, 0], ["Ru", "1b", 0, 0.5, 0.3311], ["Ir", "1c", 0.5, 0, 0.4928], ["Ir", "1d", 0.5, 0.5, 0.8339]], "relaxed_in": "r²SCAN", "before_relaxation": {"source": "a calculated one from the Alexandria database", "space_group": "Pmm2", "cell": {"a": 2.713, "b": 4.279, "c": 4.71}, "sites": [["Cr", "1a", 0, 0, 0], ["Ru", "1b", 0, 0.5, 0.3197], ["Ir", "1c", 0.5, 0, 0.4857], ["Ir", "1d", 0.5, 0.5, 0.8292]]}}, "run_times": {"relaxation_and_ground_state": ["The learned potential PET-OMat, first guess at the structure, which DFT may not use (4 atoms): 11 s on 4 vCPUs (AMD EPYC).", "r²SCAN single point, 18 runs: from 8 s (4 atoms, 168 k-points, spin-polarised) to 54 s (8 atoms, 400 k-points, spin-polarised, light settings) on 4 vCPUs (AMD EPYC), summing to 7.8 min.", "r²SCAN single point, 3 runs (spin-polarised): from 20 s (8 atoms, 864 k-points) to 21 s (16 atoms, 240 k-points, light settings) on 16 vCPUs (AMD EPYC), summing to 62 s.", "r²SCAN relaxation, 8 runs (spin-polarised): from 13 s (4 atoms, 672 k-points, 5 steps) to 40 s (4 atoms, 3,740 k-points, 5 steps) on 16 vCPUs (AMD EPYC), summing to 3.5 min.", "r²SCAN single point, 3 runs (4 atoms, spin-polarised): from 17 s (168 k-points) to 53 s (672 k-points, light settings) on 4 vCPUs (AMD EPYC), summing to 1.8 min.", "r²SCAN single point with band energies (8 atoms, 864 k-points, bands at 317 k-points, spin-polarised): 37 s on 16 vCPUs (AMD EPYC).", "r²SCAN single point with density of states (8 atoms, 216 k-points, 1,728-point k-mesh for the density of states, spin-polarised): 22 s on 16 vCPUs (AMD EPYC).", "r²SCAN+SOC single point with density of states (8 atoms, 216 k-points, 1,728-point k-mesh for the density of states): 35 s on 16 vCPUs (AMD EPYC).", "Together these used 2.3 vCPU-hours."]}}